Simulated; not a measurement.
{"film": "amorphous In–Hf oxide (In:Hf = 5:1)", "defect": "one added H", "series": "Added H atoms in amorphous In–Hf oxide (In:Hf = 5:1), from site to site", "method": "Plane-wave PAW DFT in our DFT code, at the one k-point (¼, ¼, ¼) and at the film's own fixed lattice. r²SCAN found the structures, with the middle of a smooth cutoff at 330 eV in the searches and then at 540 eV. HSE06, DD-PBE0 and HISS are single points at those structures, at 510 eV. DD-PBE0 has 1/ε∞ = 0.243 of exact exchange, by the film's calculated ε∞, and HISS is a double range-separated hybrid. An even number of electrons was relaxed without spin, and then tested for a lower magnetic state in r²SCAN, but in the hybrids only at saddles with a narrow gap. \"HSE06, relaxed\" is no single point, but has each structure converged again in HSE06. At each charge DFT relaxed starting structures about the site, and for a full shell that stayed there a learned potential proposed more. The lowest form at the site was taken, which needn't be the lowest in the cell. Where hops were searched, it then settled, step by step, into any lower minimum that it reaches with its electrons kept, either over less than 0.2 eV or, if that minimum is no hop away, by a way no higher than its lowest hop. Values are for the settled form unless they say otherwise. H was searched throughout one sphere, of radius 3.5 Å about an O, so its forms lie at different places. At +1 it's a hydroxyl. At −1 it was searched as H⁻ on metal, and separately as a hydroxyl beside two electrons that metals trap within 4.2 Å of the H, and a level takes the lower of those in each method unless it says otherwise. That second search mostly began by drawing two metals together as the O between them made way, or by making room for a lone pair on any Sn, Sb or Ge. It had no learned potential, hops or settling, so how fast its form arises is unknown, and charge 0 wasn't started from it. A hop moves an O or H by over 1.5 Å to another site, or changes what an H is bonded to. It keeps any trapped electrons at every minimum and saddle on its way, and in r²SCAN has a barrier back of at least 0.15 eV. Its barrier is r²SCAN's highest saddle over the start, with no zero-point energy or correction for images. Where it has several, those within 0.1 eV of that one were tested too, and some lower ones, as where its prefactor is large. Its rate adds the waiting time over any of them that lengthens the wait by a quarter or more in some method. An untested one may still be the slowest. A rate is along that one way, and counts no time in any minimum but the start. A hop's end may fall further. A single hop may be undone, so these aren't the activation energies of diffusion. Climbing-image nudged elastic bands (NEBs) ran towards the likeliest neighbouring minima. A saddle was sought at each hump, and any that converged was relaxed down both sides, until saddles, or NEBs with no hump, joined the two ends, or a few rounds had run. The lowest hops found are given, with each sort of end in turn. Rates are from harmonic transition-state theory with quantum modes and no thermal expansion, times Skodje and Truhlar's tunnelling factor for a parabolic barrier. A prefactor is one saddle's rate divided by exp(−barrier/kT), so it includes the zero-point energy, which the barrier leaves out. Every method's rate has r²SCAN's prefactor, in which any other mode within 15 cm⁻¹ of zero counts as 15. The modes are the whole cell's, at the lower cutoff. Structures and charges are r²SCAN's. A metal counts as bonded to O and to H within 2.65 and 2.45 Å for In and 2.75 and 2.45 Å for Hf. A bond to O is broken or made if it passes that by 0.15 Å on both sides. Coordinates are in Å from the O, the vacant site, the H or the middle of two H.", "film's_making": "The film is modelled by 6 cubic and periodic cells of 155 atoms, with no surface and no hydrogen of their own. They're fully oxidised (In at +3, Hf at +4), so no cation dopes them, and they have no carriers. A learned potential cooled each from a melt, at 30 K/ps from 1,900 to 700 K, at no pressure. Its cations began mixed at random, and cells so small can't show whether they would separate. 5 more of this film's cells were dropped for beginning to crystallise. r²SCAN relaxed the cells to zero pressure, though a cube keeps a shear stress, mostly of 1 to 2 GPa, and aged them: it put a vacancy (neutral, and +2) or a proton at each O, or a hydride beside each metal atom, relaxed, undid that and relaxed again, and kept forms that were over 0.04 eV lower with no O–O or metal–metal bond. A wider search can still find lower ones. A sputtered or ALD film isn't made so, and its structure may differ.", "known_errors": "A random sample of defects was repeated, across some tens of amorphous oxides of In or Sn with various other cations. At the same structures, 55 r²SCAN barriers differed in VASP by 0.04 eV (root mean square; 5% of their mean). Against the RPA at the same structures, 227 barriers differed by 14% of their mean in r²SCAN, 8% in HSE06, 7% in DD-PBE0 and 18% in HISS (root mean squares). On average r²SCAN's were 7% lower, and HISS's 7% higher. The following tests are of the same methods in amorphous In–Ga–Zn oxides, and not in this film. At 34 sites r²SCAN's search was repeated with twice the effort and another seed. Of their 50 lowest barriers, 37 stayed within 0.05 eV. The rest moved by a median of 24%, and three several-fold, mostly as the defect began in another form. At the full cutoff and with opposite finite differences, 12 hops' r²SCAN prefactors moved by 0.08 of a decade (root mean square; 20%), but the harmonic approximation itself wasn't tested. Converged again in cells eight times as large, in r²SCAN at the lower cutoff, 61 barriers moved by 0.10 eV (root mean square; 12% of their mean), and most where the defect rearranges the film widely. Nine more had saddles whose filled level lay over r²SCAN's conduction edge or within 0.3 eV of it, and at least four of those ionised. Even with their electrons kept at the defect, the nine fell by 25% on average (17% in HSE06 at those structures), and two by over 75%. ", "lab_check": "Nothing that this method gives for defects in this film has been checked against measurements. Against six measured amorphous oxides with Sn or Mg, HSE06's gaps were on average 31% too narrow, and HISS's and DD-PBE0's 12 and 15% off (root mean squares). What follows is of the same method in oxides of In, Ga and Zn alone. We found no measurement of single hops in a film, or of H⁻'s, so only H⁺'s long-range diffusion was tested. For H⁺ in crystalline In₂O₃, HSE06's diffusivity at 450 °C was 6 times the measured one, within our bar of 30 times, but its activation energy was 44% (0.21 eV) too high, which misses our bar of 25%. In amorphous InGaZnO₄, HSE06's diffusivity (a geometric mean of eight cells) was off from four measured ones by a factor of 12 (from the logarithms' root mean square), within the bar of 30, being about 12 times too low at 100 °C and 19 times too high at 400. Its activation energy was 54% (0.44 eV) over the slope through those four, which misses the bar of 25%, and the other methods' were 46 to 68% over. The search was widened after the first comparison, in which HSE06 had a factor of 14 and 61%. The four are from one study, by way of a later paper's figure, of films rich in H whose ratio we took to be 1:1:1, and don't lie on one line: deuterium's slope up to 200 °C is 0.89 eV, and H's from 300 °C is 1.29. In crystalline ZnO, where we set no bar as measured slopes disagree, HSE06's diffusivity at 300 °C was about 85 times two measured ones, which traps may lower. Models of films' anneals and transistors' drift that were built on like calculations have missed their tests against measurements.", "cell": {"atoms": "In50 Hf10 O95", "side_Å": 12.64, "film's_density_g/cm³": 7.47}, "site": "cell 1, site 151, an O that was chosen at random, apart from its cell's others", "charges": [{"charge": "+1", "start": {"hydrogen_is": "a hydroxyl", "hydrogen": [{"nearest_O_Å": 0.967, "next_O_Å": 2.33, "between_those_O_Å": 3.29, "nearest_O's_metals": "In at 2.14 Å (5 O), In at 2.22 Å (6 O), In at 2.32 Å (6 O)", "Bader_charge_e": 0.58}]}, "search": "18 relaxations at neighbouring places, 19 NEBs and 20 saddles", "hops": [{"hop": "the proton moves to another O", "saddles_on_the_way": 3, "at_the_highest": "a rearrangement on the way", "H_moves_Å": [2.94], "film's_change": {"furthest_move": "In by 0.49 Å", "bonds_broken": "2 In–O", "bonds_made": "1 In–O"}, "saddle": {"its_unstable_mode_moves_most": "O", "hydrogen": [{"nearest_O_Å": 1.028, "next_O_Å": 1.49, "between_those_O_Å": 2.46, "nearest_O's_metals": "In at 2.13 Å (6 O), In at 2.13 Å (6 O), Hf at 2.54 Å (8 O)", "Bader_charge_e": 0.62}], "moving_O's_metals": "In at 2.04 Å (5 O), In at 2.08 Å (6 O)", "atoms_within_3.5_Å_of_the_moving_O_xyz": "O 0.00 0.00 0.00; H -0.48 -0.76 -1.19; In -1.43 1.10 0.95; In 2.04 0.33 -0.17; O -0.61 -0.91 -2.20; In -0.46 1.21 -2.38; O -2.80 -0.33 0.11; O 1.62 0.62 -2.23; O -1.04 2.53 -0.72; O -0.68 -1.96 1.95; In 0.69 -2.77 0.41; O 2.08 -1.80 -0.89; O 2.23 0.29 1.88; O -0.16 2.42 2.04; O -1.17 -3.12 -0.66; In -2.45 -2.27 0.85", "imaginary_wavenumber_cm⁻¹": 77}, "end": {"hydrogen_is": "a hydroxyl", "hydrogen": [{"nearest_O_Å": 1.014, "next_O_Å": 1.52, "between_those_O_Å": 2.48, "nearest_O's_metals": "In at 2.16 Å (6 O), In at 2.17 Å (5 O), In at 2.21 Å (6 O)", "Bader_charge_e": 0.62}]}, "end_over_the_start_eV": {"r²SCAN": 0.17, "HSE06": 0.2, "DD-PBE0": 0.2, "HISS": 0.28, "HSE06, relaxed": 0.21}, "barrier_eV": {"r²SCAN": 0.61, "HSE06": 0.75, "DD-PBE0": 0.74, "HISS": 0.93, "HSE06, relaxed": 0.77}, "barrier's_range_across_methods": {"eV": 0.33, "percent_of_their_mean": 43}, "repeats": [{"method": "r²SCAN in VASP 6.6.1, with its usual PAW potentials (In_d, Hf_pv, O and H), at 600 eV and at the same k-point and structures. Where a filled level lies within 0.5 eV of the conduction edge, the lower of a singlet and a triplet is taken. A charged cell's PBEsol start warns of BRMIX, as it begins from neutral atoms.", "barrier_eV": 0.59}], "zero-point_change_eV": -0.06, "other_saddles_that_slow_it": [{"over_r²SCAN's_highest_eV": {"r²SCAN": -0.02, "HSE06": 0.01, "DD-PBE0": 0.02, "HISS": 0.06}, "imaginary_wavenumber_cm⁻¹": 527, "zero-point_change_eV": -0.15, "prefactor_THz": {"100 °C": 110.0, "250 °C": 34.0, "400 °C": 18.0}}, {"over_r²SCAN's_highest_eV": {"r²SCAN": -0.06, "HSE06": -0.11, "DD-PBE0": -0.11, "HISS": -0.2}, "imaginary_wavenumber_cm⁻¹": 163, "zero-point_change_eV": -0.04, "prefactor_THz": {"100 °C": 3.1, "250 °C": 2.7, "400 °C": 2.5}}], "rates": {"100 °C": {"prefactor_THz": 4.2, "log10_of_the_rate_per_second": {"r²SCAN": 4.3, "HSE06": 2.5, "DD-PBE0": 2.6, "HISS": -0.1, "HSE06, relaxed": 2.2}, "range_in_decades": 4.4, "H's_rate_over_D's": 1.3}, "250 °C": {"prefactor_THz": 2.6, "log10_of_the_rate_per_second": {"r²SCAN": 6.5, "HSE06": 5.2, "DD-PBE0": 5.3, "HISS": 3.3, "HSE06, relaxed": 4.9}, "range_in_decades": 3.1, "H's_rate_over_D's": 1.3}, "400 °C": {"prefactor_THz": 2.0, "log10_of_the_rate_per_second": {"r²SCAN": 7.6, "HSE06": 6.6, "DD-PBE0": 6.7, "HISS": 5.2, "HSE06, relaxed": 6.5}, "range_in_decades": 2.4, "H's_rate_over_D's": 1.3}}, "notes": ["Its rates, and H's over D's (in r²SCAN), count the other saddles given too, while the barrier and the prefactor beside them are those of r²SCAN's highest alone. A height over it is from single points at both saddles, as the search left them, with spin tested only at a narrow gap. Relaxed HSE06 takes HSE06's."]}, {"hop": "the proton moves to another O", "saddles_on_the_way": 2, "H_moves_Å": [2.74], "film's_change": {"furthest_move": "O by 0.24 Å"}, "saddle": {"its_unstable_mode_moves_most": "H", "hydrogen": [{"nearest_O_Å": 1.141, "next_O_Å": 1.3, "between_those_O_Å": 2.37, "nearest_O's_metals": "In at 2.13 Å (6 O), In at 2.16 Å (6 O), In at 2.22 Å (6 O)", "Bader_charge_e": 0.6}], "atoms_within_3.5_Å_of_the_moving_H_xyz": "H 0.00 0.00 0.00; O 1.01 0.25 0.47; O -0.78 -0.10 -1.04; In 1.17 0.50 -1.73; In 0.62 1.91 1.76; O -1.79 -1.91 0.60; In -2.36 1.19 -0.53; In -0.36 -2.49 -1.06; O -1.10 2.52 0.57; In 2.16 -0.98 1.81; O -0.90 0.70 2.77; O 1.15 -1.63 -2.40; Hf -1.48 -1.40 2.51; O 1.44 2.64 -1.47; O 0.49 -1.83 2.81", "imaginary_wavenumber_cm⁻¹": 608}, "end": {"hydrogen_is": "a hydroxyl", "hydrogen": [{"nearest_O_Å": 0.981, "next_O_Å": 2.02, "between_those_O_Å": 2.97, "nearest_O's_metals": "In at 2.22 Å (6 O), In at 2.23 Å (6 O), In at 2.24 Å (6 O)", "Bader_charge_e": 0.59}]}, "end_over_the_start_eV": {"r²SCAN": 0.21, "HSE06": 0.19, "DD-PBE0": 0.2, "HISS": 0.21, "HSE06, relaxed": 0.21}, "barrier_eV": {"r²SCAN": 0.61, "HSE06": 0.7, "DD-PBE0": 0.7, "HISS": 0.86, "HSE06, relaxed": 0.73}, "barrier's_range_across_methods": {"eV": 0.25, "percent_of_their_mean": 35}, "zero-point_change_eV": -0.13, "other_saddles_that_slow_it": [{"over_r²SCAN's_highest_eV": {"r²SCAN": -0.03, "HSE06": -0.03, "DD-PBE0": -0.03, "HISS": -0.06}, "imaginary_wavenumber_cm⁻¹": 36, "zero-point_change_eV": -0.03, "prefactor_THz": {"100 °C": 4.6, "250 °C": 3.7, "400 °C": 3.2}}], "rates": {"100 °C": {"prefactor_THz": 160.0, "log10_of_the_rate_per_second": {"r²SCAN": 4.8, "HSE06": 3.6, "DD-PBE0": 3.6, "HISS": 1.7, "HSE06, relaxed": 3.3}, "range_in_decades": 3.0, "H's_rate_over_D's": 1.2}, "250 °C": {"prefactor_THz": 60.0, "log10_of_the_rate_per_second": {"r²SCAN": 6.9, "HSE06": 6.1, "DD-PBE0": 6.1, "HISS": 4.7, "HSE06, relaxed": 5.8}, "range_in_decades": 2.2, "H's_rate_over_D's": 1.2}, "400 °C": {"prefactor_THz": 35.0, "log10_of_the_rate_per_second": {"r²SCAN": 8.1, "HSE06": 7.4, "DD-PBE0": 7.5, "HISS": 6.4, "HSE06, relaxed": 7.2}, "range_in_decades": 1.7, "H's_rate_over_D's": 1.2}}, "notes": ["Its rates, and H's over D's (in r²SCAN), count the other saddle given too, while the barrier and the prefactor beside them are those of r²SCAN's highest alone. A height over it is from single points at both saddles, as the search left them, with spin tested only at a narrow gap. Relaxed HSE06 takes HSE06's."]}, {"hop": "the proton moves to another O", "saddles_on_the_way": 1, "H_moves_Å": [2.03], "film's_change": {"furthest_move": "O by 0.59 Å", "move_over_0.5_Å": "1 O", "bonds_broken": "1 In–O", "bonds_made": "1 In–O"}, "saddle": {"its_unstable_mode_moves_most": "H", "hydrogen": [{"nearest_O_Å": 1.19, "next_O_Å": 1.26, "between_those_O_Å": 2.39, "nearest_O's_metals": "Hf at 2.13 Å (6 O), In at 2.19 Å (6 O), In at 2.31 Å (5 O)", "Bader_charge_e": 0.61}], "atoms_within_3.5_Å_of_the_moving_H_xyz": "H 0.00 0.00 0.00; O -1.15 -0.01 0.30; O 1.18 0.44 0.09; In 0.06 1.60 1.43; O -0.19 -0.06 -2.54; In 0.91 1.53 -1.85; In -1.12 -1.94 1.32; O 0.22 -2.68 -0.28; O 0.73 -1.52 2.29; O 0.32 2.97 -0.26; In -0.42 -2.15 -2.22; Hf -3.01 0.95 0.69; In 2.10 -2.49 0.83; O -1.79 1.94 2.18; In 3.43 0.59 0.22", "imaginary_wavenumber_cm⁻¹": 1084}, "end": {"hydrogen_is": "a hydroxyl", "hydrogen": [{"nearest_O_Å": 0.987, "next_O_Å": 1.77, "between_those_O_Å": 2.76, "nearest_O's_metals": "Hf at 2.15 Å (6 O), In at 2.28 Å (6 O), In at 2.31 Å (5 O)", "Bader_charge_e": 0.62}]}, "end_over_the_start_eV": {"r²SCAN": 0.26, "HSE06": 0.29, "DD-PBE0": 0.29, "HISS": 0.34, "HSE06, relaxed": 0.3}, "barrier_eV": {"r²SCAN": 0.66, "HSE06": 0.7, "DD-PBE0": 0.7, "HISS": 0.79, "HSE06, relaxed": 0.71}, "barrier's_range_across_methods": {"eV": 0.12, "percent_of_their_mean": 17}, "zero-point_change_eV": -0.12, "rates": {"100 °C": {"prefactor_THz": 410.0, "log10_of_the_rate_per_second": {"r²SCAN": 5.6, "HSE06": 5.2, "DD-PBE0": 5.2, "HISS": 4.0, "HSE06, relaxed": 5.1}, "range_in_decades": 1.6, "H's_rate_over_D's": 5.5}, "250 °C": {"prefactor_THz": 96.0, "log10_of_the_rate_per_second": {"r²SCAN": 7.6, "HSE06": 7.3, "DD-PBE0": 7.3, "HISS": 6.4, "HSE06, relaxed": 7.2}, "range_in_decades": 1.2, "H's_rate_over_D's": 3.2}, "400 °C": {"prefactor_THz": 47.0, "log10_of_the_rate_per_second": {"r²SCAN": 8.7, "HSE06": 8.5, "DD-PBE0": 8.4, "HISS": 7.8, "HSE06, relaxed": 8.4}, "range_in_decades": 0.9, "H's_rate_over_D's": 2.5}}}]}, {"charge": "−1", "start": {"hydrogen_is": "H on metal", "hydrogen": [{"nearest_O_Å": 2.339, "its_metals": "In at 1.80 Å (5 O), Hf at 2.06 Å (6 O)", "Bader_charge_e": -0.5}]}, "search": "22 relaxations at neighbouring places, 16 NEBs and 23 saddles", "ionising": "It can give electrons to the conduction band, as it becomes a hydroxyl. In r²SCAN the lowest such way found has its top 0.80 eV over the start. That is only an upper bound, and has no rate, since the band lies well over its true edge at this k-point.", "hops": [{"hop": "H moves among the metals", "saddles_on_the_way": 1, "H_moves_Å": [2.72], "film's_change": {"furthest_move": "O by 0.94 Å", "move_over_0.5_Å": "2 O", "bonds_broken": "1 In–O", "bonds_made": "1 In–O"}, "saddle": {"its_unstable_mode_moves_most": "H", "hydrogen": [{"nearest_O_Å": 2.114, "its_metals": "In at 1.74 Å (5 O), In at 2.07 Å (5 O), In at 2.45 Å (6 O)", "Bader_charge_e": -0.41}], "atoms_within_3.5_Å_of_the_moving_H_xyz": "H 0.00 0.00 0.00; In -0.17 -0.44 1.68; In 0.15 -0.73 -1.93; O 1.74 0.45 -1.11; O -1.81 -0.14 -1.35; In 1.08 2.18 0.30; O 1.76 -1.46 1.27; O -1.07 2.42 -0.18; O -2.12 0.43 1.64; O -0.69 -2.49 1.15; O 0.40 1.83 2.24; Hf -3.06 0.96 -0.24; In 3.25 -0.27 0.17", "imaginary_wavenumber_cm⁻¹": 166}, "end": {"hydrogen_is": "H on metal", "hydrogen": [{"nearest_O_Å": 2.177, "its_metals": "In at 1.72 Å (4 O), In at 1.84 Å (6 O)", "Bader_charge_e": -0.41}]}, "end_over_the_start_eV": {"r²SCAN": 0.06, "HSE06": 0.08, "DD-PBE0": 0.08, "HISS": 0.09, "HSE06, relaxed": 0.07}, "barrier_eV": {"r²SCAN": 0.45, "HSE06": 0.46, "DD-PBE0": 0.46, "HISS": 0.5, "HSE06, relaxed": 0.47}, "barrier's_range_across_methods": {"eV": 0.05, "percent_of_their_mean": 10}, "repeats": [{"method": "r²SCAN in VASP 6.6.1, with its usual PAW potentials (In_d, Hf_pv, O and H), at 600 eV and at the same k-point and structures. Where a filled level lies within 0.5 eV of the conduction edge, the lower of a singlet and a triplet is taken. A charged cell's PBEsol start warns of BRMIX, as it begins from neutral atoms.", "barrier_eV": 0.41}], "zero-point_change_eV": -0.03, "rates": {"100 °C": {"prefactor_THz": 22.0, "log10_of_the_rate_per_second": {"r²SCAN": 7.2, "HSE06": 7.1, "DD-PBE0": 7.1, "HISS": 6.6, "HSE06, relaxed": 7.0}, "range_in_decades": 0.6, "H's_rate_over_D's": 1.1}, "250 °C": {"prefactor_THz": 21.0, "log10_of_the_rate_per_second": {"r²SCAN": 9.0, "HSE06": 8.9, "DD-PBE0": 8.9, "HISS": 8.5, "HSE06, relaxed": 8.8}, "range_in_decades": 0.4, "H's_rate_over_D's": 1.1}, "400 °C": {"prefactor_THz": 21.0, "log10_of_the_rate_per_second": {"r²SCAN": 9.9, "HSE06": 9.9, "DD-PBE0": 9.9, "HISS": 9.6, "HSE06, relaxed": 9.8}, "range_in_decades": 0.3, "H's_rate_over_D's": 1.1}}}, {"hop": "H moves among the metals", "saddles_on_the_way": 1, "H_moves_Å": [2.99], "film's_change": {"furthest_move": "O by 0.54 Å", "move_over_0.5_Å": "1 O", "bonds_broken": "1 In–O", "bonds_made": "3 In–O"}, "saddle": {"its_unstable_mode_moves_most": "H", "hydrogen": [{"nearest_O_Å": 2.447, "its_metals": "In at 1.85 Å (5 O), In at 2.43 Å (5 O)", "Bader_charge_e": -0.46}], "atoms_within_3.5_Å_of_the_moving_H_xyz": "H 0.00 0.00 0.00; In 0.50 -1.19 -1.32; In -0.52 -1.20 2.05; O 0.90 0.25 2.26; O -0.36 -2.47 0.42; O -0.25 2.51 -0.53; O -2.21 -0.30 -1.34; O 0.23 0.69 -2.52; O 2.47 -0.99 -0.31; In 1.58 1.90 -1.32; Hf -1.50 1.55 -2.05; In -2.98 0.18 0.48; O -2.13 0.14 2.40; Hf 2.69 -0.72 1.67; O -0.91 -2.50 -2.27", "imaginary_wavenumber_cm⁻¹": 110}, "end": {"hydrogen_is": "H on metal", "hydrogen": [{"nearest_O_Å": 2.308, "its_metals": "In at 1.78 Å (4 O), Hf at 2.27 Å (6 O)", "Bader_charge_e": -0.44}]}, "end_over_the_start_eV": {"r²SCAN": 0.2, "HSE06": 0.21, "DD-PBE0": 0.21, "HISS": 0.25, "HSE06, relaxed": 0.23}, "barrier_eV": {"r²SCAN": 0.82, "HSE06": 0.82, "DD-PBE0": 0.82, "HISS": 0.89, "HSE06, relaxed": 0.82}, "barrier's_range_across_methods": {"eV": 0.07, "percent_of_their_mean": 8}, "zero-point_change_eV": -0.03, "rates": {"100 °C": {"prefactor_THz": 15.0, "log10_of_the_rate_per_second": {"r²SCAN": 2.1, "HSE06": 2.2, "DD-PBE0": 2.1, "HISS": 1.2, "HSE06, relaxed": 2.1}, "range_in_decades": 0.9, "H's_rate_over_D's": 1.3}, "250 °C": {"prefactor_THz": 13.0, "log10_of_the_rate_per_second": {"r²SCAN": 5.2, "HSE06": 5.3, "DD-PBE0": 5.2, "HISS": 4.6, "HSE06, relaxed": 5.2}, "range_in_decades": 0.7, "H's_rate_over_D's": 1.2}, "400 °C": {"prefactor_THz": 12.0, "log10_of_the_rate_per_second": {"r²SCAN": 7.0, "HSE06": 7.0, "DD-PBE0": 6.9, "HISS": 6.5, "HSE06, relaxed": 6.9}, "range_in_decades": 0.5, "H's_rate_over_D's": 1.1}}}]}], "note_on_the_runs": "A run of rough relaxations has up to four, with the time of all and the steps of the longest.", "run_times": ["rough r²SCAN relaxations of a search, in our DFT code, 11 runs (156 atoms): 312 to 1,428 s each on 4 vCPUs (AMD EPYC, Intel Xeon).", "rough r²SCAN bands, with their saddles and descents, in our DFT code, 35 runs (156 atoms): 259 to 8,760 s each on 4 vCPUs (AMD EPYC, Intel Xeon).", "r²SCAN saddle search and single point, in our DFT code, 6 runs (156 atoms): 325 to 890 s each on 8 vCPUs (AMD EPYC, Intel Xeon).", "single points in HSE06, DD-PBE0, HISS, with the search for lower states, in our DFT code, 8 runs (156 atoms): 837 to 1,663 s each on 16 vCPUs (AMD EPYC, Intel Xeon).", "HSE06 saddle search and single point, in our DFT code, 5 runs (156 atoms): 632 to 2,042 s each on 16 vCPUs (AMD EPYC).", "r²SCAN relaxation and single point, in our DFT code, 5 runs (156 atoms): 281 to 778 s each on 8 vCPUs (AMD EPYC, Intel Xeon).", "HSE06 relaxation and single point, in our DFT code (156 atoms): 26 s on one H100.", "the whole cell's rough r²SCAN force constants, by finite differences, in our DFT code, 7 runs (156 atoms): 3,090 to 5,858 s each on 16 vCPUs (AMD EPYC, Intel Xeon).", "single points in HSE06, DD-PBE0, HISS, with the search for lower states, in our DFT code, 2 runs (156 atoms): 49 to 61 s each on one H100.", "HSE06 relaxation and single point, in our DFT code, 4 runs (156 atoms): 470 to 944 s each on 16 vCPUs (AMD EPYC, Intel Xeon).", "the whole cell's rough r²SCAN force constants, by finite differences, in our DFT code, 3 runs (156 atoms): 164 to 189 s each on one H100.", "single points in r²SCAN, HSE06, DD-PBE0, HISS, with the search for lower states, in our DFT code, 5 runs (156 atoms): 45 to 55 s each on one H100."]}